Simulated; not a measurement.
{"formula": "Cs3GeF7", "space_group": "P4/mbm", "property": "infrared spectrum", "method": {"name": "r²SCAN, from the harmonic vibrations at Γ and the Born charges", "program": "dft", "known_error": "In our tests of r²SCAN on 200 measured infrared and Raman lines of 41 crystals, half of the frequencies were within 1.6% and nine in ten within 7%, soft ones worst, but no intensity was compared with a measurement."}, "notes": ["By symmetry, the optical modes are 4A1g + 3B1g + 4B2g + 5Eg, seen in Raman spectra alone; 6A2u + 12Eu, seen in infrared spectra alone; and 3A1u + 3A2g + 5B1u + B2u, seen in neither.", "Only a few kinds of bond are examined in naming a mode's motion, so it may also stretch others.", "The lines are at their harmonic, transverse frequencies. Stability away from Γ wasn't calculated. Intensities are areas, averaged over directions and for a mole of the formula as it's written. A relative one has the largest as 100, and is null where symmetry forbids the line. Brackets give the direction of the field that is absorbed. Only the main shares of the kinetic energy are given.", "The remaining notes are on the crystal's structure and ground state.", "The gap of a halide in r²SCAN is typically 25 to 35% too narrow, by our tests."], "values": {"infrared_active_lines": 18, "strongest_line_cm-1": 582, "its_intensity_km_per_mol": 593, "total_intensity_km_per_mol": 1972, "highest_polar_longitudinal_frequency_cm-1": 620, "lines": [{"frequency_cm-1": 42, "symmetry": "Eu (⊥ c)", "relative_intensity": 3, "raman_active": false, "kinetic_energy": "Cs 80%"}, {"frequency_cm-1": 43, "symmetry": "B1g", "relative_intensity": null, "raman_active": true, "kinetic_energy": "Cs 94%"}, {"frequency_cm-1": 45, "symmetry": "A1u", "relative_intensity": null, "raman_active": false, "kinetic_energy": "Cs 100%"}, {"frequency_cm-1": 50, "symmetry": "Eu (⊥ c)", "relative_intensity": 2, "raman_active": false, "kinetic_energy": "Cs 96%"}, {"frequency_cm-1": 51, "symmetry": "A2u (∥ c)", "relative_intensity": 4, "raman_active": false, "kinetic_energy": "Cs 84%"}, {"frequency_cm-1": 57, "symmetry": "B1u", "relative_intensity": null, "raman_active": false, "kinetic_energy": "Cs 74%, F 17%"}, {"frequency_cm-1": 60, "symmetry": "Eu (⊥ c)", "relative_intensity": 2, "raman_active": false, "kinetic_energy": "Cs 81%"}, {"frequency_cm-1": 66, "symmetry": "A1g", "relative_intensity": null, "raman_active": true, "kinetic_energy": "Cs 100%"}, {"frequency_cm-1": 66, "symmetry": "Eg", "relative_intensity": null, "raman_active": true, "kinetic_energy": "Cs 68%, F 32%"}, {"frequency_cm-1": 66, "symmetry": "A2g", "relative_intensity": null, "raman_active": false, "kinetic_energy": "F 85%", "motion": "turns GeF₆ groups"}, {"frequency_cm-1": 75, "symmetry": "B1g", "relative_intensity": null, "raman_active": true, "kinetic_energy": "F 94%", "motion": "turns GeF₆ groups"}, {"frequency_cm-1": 76, "symmetry": "Eg", "relative_intensity": null, "raman_active": true, "kinetic_energy": "F 80%, Cs 20%", "motion": "turns GeF₆ groups"}, {"frequency_cm-1": 80, "symmetry": "Eu (⊥ c)", "relative_intensity": 2, "raman_active": false, "kinetic_energy": "F 43%, Ge 29%, Cs 28%", "motion": "shifts GeF₆ groups"}, {"frequency_cm-1": 82, "symmetry": "A2g", "relative_intensity": null, "raman_active": false, "kinetic_energy": "Cs 85%"}, {"frequency_cm-1": 83, "symmetry": "A2u (∥ c)", "relative_intensity": 8, "raman_active": false, "kinetic_energy": "F 97%"}, {"frequency_cm-1": 86, "symmetry": "A1u", "relative_intensity": null, "raman_active": false, "kinetic_energy": "F 100%"}, {"frequency_cm-1": 86, "symmetry": "Eg", "relative_intensity": null, "raman_active": true, "kinetic_energy": "F 89%", "motion": "turns GeF₆ groups"}, {"frequency_cm-1": 89, "symmetry": "B2g", "relative_intensity": null, "raman_active": true, "kinetic_energy": "Cs 100%"}, {"frequency_cm-1": 90, "symmetry": "Eu (⊥ c)", "relative_intensity": 15, "raman_active": false, "kinetic_energy": "Cs 42%, F 36%, Ge 21%", "motion": "shifts GeF₆ groups"}, {"frequency_cm-1": 93, "symmetry": "B1u", "relative_intensity": null, "raman_active": false, "kinetic_energy": "F 47%, Ge 27%, Cs 26%", "motion": "shifts GeF₆ groups"}, {"frequency_cm-1": 105, "symmetry": "A2u (∥ c)", "relative_intensity": 18, "raman_active": false, "kinetic_energy": "Cs 49%, F 36%"}, {"frequency_cm-1": 125, "symmetry": "Eu (⊥ c)", "relative_intensity": 33, "raman_active": false, "kinetic_energy": "F 95%"}, {"frequency_cm-1": 166, "symmetry": "Eu (⊥ c)", "relative_intensity": 3, "raman_active": false, "kinetic_energy": "F 97%"}, {"frequency_cm-1": 203, "symmetry": "B2u", "relative_intensity": null, "raman_active": false, "kinetic_energy": "F 100%", "motion": "bends GeF₆ groups"}, {"frequency_cm-1": 205, "symmetry": "A1u", "relative_intensity": null, "raman_active": false, "kinetic_energy": "F 100%", "motion": "bends GeF₆ groups"}, {"frequency_cm-1": 208, "symmetry": "Eu (⊥ c)", "relative_intensity": 0, "raman_active": false, "kinetic_energy": "F 99%", "motion": "bends GeF₆ groups"}, {"frequency_cm-1": 216, "symmetry": "B1u", "relative_intensity": null, "raman_active": false, "kinetic_energy": "F 100%", "motion": "bends GeF₆ groups"}, {"frequency_cm-1": 221, "symmetry": "A2u (∥ c)", "relative_intensity": 0, "raman_active": false, "kinetic_energy": "F 100%", "motion": "bends GeF₆ groups"}, {"frequency_cm-1": 314, "symmetry": "B2g", "relative_intensity": null, "raman_active": true, "kinetic_energy": "F 100%", "motion": "bends GeF₆ groups"}, {"frequency_cm-1": 315, "symmetry": "B1g", "relative_intensity": null, "raman_active": true, "kinetic_energy": "F 100%", "motion": "bends GeF₆ groups"}, {"frequency_cm-1": 315, "symmetry": "A1g", "relative_intensity": null, "raman_active": true, "kinetic_energy": "F 100%", "motion": "bends GeF₆ groups"}, {"frequency_cm-1": 316, "symmetry": "Eg", "relative_intensity": null, "raman_active": true, "kinetic_energy": "F 100%", "motion": "bends GeF₆ groups"}, {"frequency_cm-1": 323, "symmetry": "A2g", "relative_intensity": null, "raman_active": false, "kinetic_energy": "F 100%", "motion": "bends GeF₆ groups"}, {"frequency_cm-1": 335, "symmetry": "Eu (⊥ c)", "relative_intensity": 51, "raman_active": false, "kinetic_energy": "F 66%, Ge 34%", "motion": "bends GeF₆ groups"}, {"frequency_cm-1": 337, "symmetry": "B1u", "relative_intensity": null, "raman_active": false, "kinetic_energy": "F 64%, Ge 36%", "motion": "bends GeF₆ groups"}, {"frequency_cm-1": 338, "symmetry": "A2u (∥ c)", "relative_intensity": 28, "raman_active": false, "kinetic_energy": "F 63%, Ge 36%", "motion": "bends GeF₆ groups"}, {"frequency_cm-1": 344, "symmetry": "Eu (⊥ c)", "relative_intensity": 0, "raman_active": false, "kinetic_energy": "F 72%, Ge 27%", "motion": "bends GeF₆ groups"}, {"frequency_cm-1": 471, "symmetry": "Eg", "relative_intensity": null, "raman_active": true, "kinetic_energy": "F 100%", "motion": "stretches Ge–F antisymmetrically"}, {"frequency_cm-1": 475, "symmetry": "A1g", "relative_intensity": null, "raman_active": true, "kinetic_energy": "F 100%", "motion": "stretches Ge–F antisymmetrically"}, {"frequency_cm-1": 488, "symmetry": "B2g", "relative_intensity": null, "raman_active": true, "kinetic_energy": "F 100%", "motion": "stretches Ge–F antisymmetrically"}, {"frequency_cm-1": 582, "symmetry": "Eu (⊥ c)", "relative_intensity": 100, "raman_active": false, "kinetic_energy": "F 73%, Ge 27%", "motion": "stretches Ge–F antisymmetrically"}, {"frequency_cm-1": 585, "symmetry": "A2u (∥ c)", "relative_intensity": 60, "raman_active": false, "kinetic_energy": "F 73%, Ge 27%", "motion": "stretches Ge–F antisymmetrically"}, {"frequency_cm-1": 586, "symmetry": "B1u", "relative_intensity": null, "raman_active": false, "kinetic_energy": "F 73%, Ge 27%", "motion": "stretches Ge–F antisymmetrically"}, {"frequency_cm-1": 606, "symmetry": "Eu (⊥ c)", "relative_intensity": 3, "raman_active": false, "kinetic_energy": "F 70%, Ge 30%", "motion": "stretches Ge–F antisymmetrically"}, {"frequency_cm-1": 608, "symmetry": "A1g", "relative_intensity": null, "raman_active": true, "kinetic_energy": "F 100%", "motion": "stretches Ge–F symmetrically"}, {"frequency_cm-1": 608, "symmetry": "B2g", "relative_intensity": null, "raman_active": true, "kinetic_energy": "F 100%", "motion": "stretches Ge–F symmetrically"}]}, "structure": {"cell": {"a": 8.349, "c": 6.26}, "sites": [["Cs", "2a", 0, 0, 0], ["Cs", "4h", 0.1924, 0.6924, 0.5], ["Ge", "2d", 0, 0.5, 0], ["F", "2b", 0, 0, 0.5], ["F", "4g", 0.1527, 0.6527, 0], ["F", "8k", 0.3924, 0.8924, 0.2054]], "relaxed_in": "r²SCAN", "starting_structure": "a measured one from the Crystallography Open Database"}, "ground_state": {"method": "r²SCAN", "program": "dft", "energy_above_hull_meV_per_atom": 0, "magnetic_order": "none"}, "notes_on_the_results": {"notes": ["The Born charges, as means over directions and each element's atoms, are 1.34 for Cs, 3.57 for Ge and −1.08 for F. A line's dipole needn't follow from the mean Born charges, since their principal values run from −1.49 to −0.82 for F."]}, "run_times": {"this_property": ["r²SCAN DFPT Γ-point phonons, permittivity and Born charges with their ground state (22 atoms, 24 k-points, further k-points of its own for the field's response): 38 s on 16 vCPUs (AMD EPYC)."]}}